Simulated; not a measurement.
{"formula": "HgGa2Te4", "space_group": "I-4", "property": "band gap under pressure", "method": {"name": "r²SCAN+rVV10, from cells of slightly less and more volume with the shape and atoms relaxed, at 0 K", "program": "dft", "known_error": "In our tests of r²SCAN on nine mostly stiff crystals without moments, the gap's dE/d ln V was on average 1.0 eV from the measured one and its dE/dP 7 meV per GPa, though a soft crystal's error per GPa can be many times that."}, "notes": ["The slopes leave out spin–orbit coupling, which can change them.", "The remaining notes are on the crystal's structure and ground state.", "Without spin–orbit coupling, a narrow gap in r²SCAN+rVV10 of a compound of Sb, Te, Hg or Tl can be too wide as well as too narrow.", "With spin–orbit coupling a gap in r²SCAN+rVV10 is usually too narrow, so it needn't be nearer the real one than the gap without."], "values": {"gap_slope_with_pressure_meV_per_GPa": null, "gap_slope_with_log_volume_eV": null, "least_direct_gap_slope_with_log_volume_eV": -2.16, "hydrostatic_bulk_modulus_GPa": 33.9}, "structure": {"cell": {"a": 6.147, "c": 11.787}, "sites": [["Hg", "2a", 0, 0, 0], ["Ga", "2b", 0, 0, 0.5], ["Ga", "2c", 0, 0.5, 0.25], ["Te", "8g", 0.2223, 0.2491, 0.6392]], "relaxed_in": "r²SCAN+rVV10", "starting_structure": "a calculated one from the Materials Project"}, "ground_state": {"method": "r²SCAN+rVV10", "program": "dft", "energy_above_hull_meV_per_atom": 0, "band_gap_eV": 1.15, "band_gap_with_spin_orbit_eV": 0.88, "magnetic_order": "none"}, "notes_on_the_results": {"notes": ["With 2% less and more volume (steps of 0.02 in ln V), and the shape and atoms relaxed, the pressure changes by +0.71 and −0.64 GPa, which is a bulk modulus of 33.9 GPa. Each 1% of volume changes a by 0.38% and c by 0.23%.", "The r²SCAN+rVV10 gap changes by −15 meV when squeezed and by −45 meV when stretched. Those make no single slope, as the bottom of the conduction bands moves to another k-point when squeezed. The squeezed side alone gives a dE/d ln V of 0.77 eV and the stretched side −2.23, and neither counts as a result.", "The least direct gap changes by +42 meV when squeezed and by −45 meV when stretched, so its dE/d ln V is −2.16 eV and its dE/dP is 63.6 meV per GPa."]}, "run_times": {"this_property": ["r²SCAN+rVV10 relaxation in a fixed cell, 5 runs (7 atoms, 200 k-points): from 9 s (2 steps) to 19 s (4 steps) on 16 vCPUs (AMD EPYC), summing to 68 s.", "r²SCAN+rVV10 single point with band energies, 3 runs (7 atoms): from 18 s (36 k-points, bands at 37 k-points) to 21 s (4×4×4 k-mesh, bands at 44 k-points) on 4 vCPUs (AMD EPYC), summing to 58 s.", "Together these used 22 vCPU-minutes."]}}